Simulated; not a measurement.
{"formula": "Y2Ni7", "space_group": "R-3m", "property": "plasma frequency and Fermi velocity", "method": {"name": "r²SCAN", "program": "The DFT code and BoltzTraP2 26.3.1", "known_error": "In our tests on 28 metals, its plasma frequencies missed the measured ones by 13% in the median and were mostly too high, most of all in the magnets Fe and FeSn, at 1.7 and 2.6 times the measured."}, "notes": ["BoltzTraP2 interpolated the bands from 713 irreducible k-points. The sums over the Fermi surface are at 300 K, without spin–orbit coupling. The plasma frequency is Drude's, unscreened. All electrons are taken to have one mean free path λ, which isn't calculated. Correlations that make electrons heavier are left out.", "These are the figures of the magnetic order that is given, and can change much with that order."], "caution": "The crystal's structure or ground state is in some doubt; see the notes after the results.", "structure": {"cell": {"a": 4.898, "c": 35.906}, "sites": [["Y", "6c", 0, 0, 0.3531], ["Y", "6c", 0, 0, 0.4495], ["Ni", "3a", 0, 0, 0], ["Ni", "6c", 0, 0, 0.1119], ["Ni", "6c", 0, 0, 0.2217], ["Ni", "9d", 0.5, 0, 0.5], ["Ni", "18h", 0.1664, 0.8336, 0.7241]], "relaxed_in": "r²SCAN", "starting_structure": "a calculated one from the Materials Project"}, "values": {"plasma_frequency_eV": 2.85, "rms_fermi_velocity_1e5_m_per_s": 2.38, "resistivity_times_mean_free_path_1e-16_ohm_m2": 16.1, "lowest_plasma_frequency_eV": 2.31, "highest_plasma_frequency_eV": 3.09, "resistivity_times_mean_free_path_along_best_axis_1e-16_ohm_m2": 14.0, "resistivity_times_mean_free_path_along_worst_axis_1e-16_ohm_m2": 22.8, "spin_polarisation_of_current_percent": 15}, "ground_state": {"method": "r²SCAN", "program": "dft", "energy_above_hull_meV_per_atom": 0, "magnetic_order": "ferromagnetic"}, "notes_on_the_results": {"notes": ["The plasma frequency is 3.09 eV in the ab plane and 2.31 along c, with a root mean square of 2.85.", "The resistivity times λ is 14.0 × 10⁻¹⁶ Ω m² in the ab plane and 22.8 along c, with a harmonic mean of 16.1.", "The mean plasma frequency is 2.17 eV for the majority spin and 1.86 eV for the minority spin, which add in squares. In these sums the two spins have 0.22 and 0.53 states per eV and atom, with root-mean-square velocities of 3.34 and 1.85 × 10⁵ m/s. With one relaxation time, the current's spin polarisation is 15%, in favour of the majority spin.", "The remaining notes are on the crystal's structure and ground state.", "DFT often gives a metal weak moments that the real one lacks, so this one's may not be real."]}, "run_times": {"this_property": ["r²SCAN single point with band energies, 12 runs (18 atoms, 432 k-points, spin-polarised): from 27 s (bands at 48 k-points) to 59 s (bands at 256 k-points) on 16 vCPUs (AMD EPYC), summing to 9.2 min.", "BoltzTraP2, band interpolation and Boltzmann transport, 4 runs (18 atoms): from 5 s (26 bands, 48 irreducible k-points) to 11 s (26 bands, 713 irreducible k-points) on 4 vCPUs (AMD EPYC), summing to 28 s.", "Together these used 2.5 vCPU-hours."]}}